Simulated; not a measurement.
{"formula": "MgZr2Ir5B2", "space_group": "P4/mbm", "property": "orbital make-up of the electronic states", "method": {"name": "r²SCAN, with Löwdin's projections of the states", "program": "our DFT code", "known_error": "In our tests on 61 crystals, our DFT code and VASP agreed within 0.05 eV on a centre and 1 point on a share nine times in ten, but another choice of orbitals often changes a share by 10 to 60% of itself, and typically moves a centre by 0.1 eV, or by 0.3 for an early metal's d and 0.7 for a metal's p."}, "notes": ["Our DFT code projects the states on free atoms' orbitals, made orthogonal by Löwdin's method, and our own script averages over energy, so counts and shares are approximate.", "A shell's centre is the mean energy of the middle 80% of its filled states, over all its element's atoms, and its marks are the means around their 10% and 90% points. Its count includes its share of the bonds, so a formally empty shell has one too.", "Energies are from the Fermi level, and states are counted down to −12 eV, or −17 for Zr 4d and B 2p. A shell may have gaps between its marks, so its centre is a mean and needn't be a level. Weight in a distant band can pull a mark far out, and the centre too.", "Densities of states are of both spins, and are converged to about 5%, except beside narrow peaks and in dips. Those at the Fermi level are averaged over about 0.1 eV, so beside a steep edge they take in its tail.", "The rest of the states lies in shells that aren't named, such as most elements' outer s, or in no orbital, as between the atoms. Most metals' empty p shells aren't projected on, so their neighbours' counts and shares take in part of that weight.", "These states are calculated without spin–orbit coupling, which would split Ir 5d."], "structure": {"cell": {"a": 9.427, "c": 3.128}, "sites": [["Mg", "2a", 0, 0, 0], ["Zr", "4g", 0.1772, 0.6772, 0], ["Ir", "2c", 0, 0.5, 0.5], ["Ir", "8j", 0.0701, 0.2208, 0.5], ["B", "4g", 0.3774, 0.8774, 0]], "relaxed_in": "r²SCAN", "starting_structure": "a calculated one from the Alexandria database"}, "values": {"filled_shells": {"Zr 4d": {"electrons_per_atom": 2.9, "centre_eV": -3.63, "lower_mark_eV": -6.9, "upper_mark_eV": -1.0}, "Ir 5d": {"electrons_per_atom": 8.0, "centre_eV": -3.86, "lower_mark_eV": -6.6, "upper_mark_eV": -1.8}, "B 2p": {"electrons_per_atom": 2.6, "centre_eV": -5.6, "lower_mark_eV": -7.9, "upper_mark_eV": -1.9}}, "states_at_the_fermi_level_per_eV_per_atom": 0.25, "mean_states_per_eV_per_atom_in_ranges_from_the_fermi_level": {"−1.5 to 0 eV": 0.28, "−0.3 to 0 eV": 0.24, "0 to 0.3 eV": 0.28, "0 to 1.5 eV": 0.65}, "shares_at_the_fermi_level_percent": {"Ir 5d": 54, "Zr 4d": 33, "B 2p": 5, "the rest": 8}, "states_at_the_fermi_level_per_eV_per_atom_of_its_element": {"Zr 4d": 0.41, "Ir 5d": 0.27, "B 2p": 0.066}}, "ground_state": {"method": "r²SCAN", "program": "our DFT code", "energy_above_hull_meV_per_atom": 34, "magnetic_order": "none"}, "notes_on_the_results": {"notes": ["Within 1.5 eV of the Fermi level the density of states, per eV and atom and averaged over about 0.1 eV, is highest (1.11) at +1.35 eV. Within 1.5 eV of the Fermi level it is lowest (0.14) at −0.35 eV."]}, "run_times": {"this_property": ["Our DFT code, r²SCAN single point with density of states (20 atoms, 176 k-points, 1,029-point k-mesh for the density of states): 41 s on 16 vCPUs (Intel Xeon)."]}}